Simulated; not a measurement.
{"formula": "RuAuAl2", "space_group": "Cmmm", "property": "optical response and colour of a metal", "method": {"name": "r²SCAN", "program": "dft", "known_error": "In our tests on 21 metals, its reflectance near 633 nm missed the measured one by 4 percentage points in the median, but by 19 to 28 in copper, TiN and AuAl₂, and in an earlier test by 38 in VN."}, "notes": ["The spectrum is that of independent particles, without local fields or spin–orbit coupling. The free electrons' damping isn't calculated, but taken as 0.1 eV. The transitions between bands are smeared by 0.1 eV, and their lifetimes, which would smooth peaks and dips, are left out.", "A reflectance is a flat surface's at normal incidence, and the colour is that of its mirror reflection in daylight. They and ε are means over polarisations. The film is free-standing and has that mean ε, and the sunlight is AM1.5G. The sphere is far smaller than the wavelength, and a value for a range is a mean over photon energy. The dip is the lowest clear local minimum from 390 to 750 nm, and its place is only rough.", "r²SCAN puts the filled d bands of Au too high, so any transitions from them begin too low, in a true metal by some tenths of an eV.", "The lowest plasmon is taken as the first energy at which ε₁ rises through zero with an ε₂ under 2, or under 5 if that zero is sharp. The strongest peak of energy loss can lie far higher. Over 8 eV ε₁ often grazes zero, so the plasmon can be many eV wide, and another zero could have counted. Its energy hasn't been tested against measurement."], "caution": "The crystal's structure or ground state is in some doubt; see the notes after the results.", "structure": {"cell": {"a": 5.817, "b": 6.394, "c": 3.096}, "sites": [["Ru", "2a", 0, 0, 0], ["Au", "2b", 0.5, 0, 0], ["Al", "4f", 0.25, 0.25, 0.5]], "relaxed_in": "r²SCAN", "starting_structure": "a calculated one from the Alexandria database"}, "values": {"unscreened_plasma_energy_of_free_electrons_eV": 5.89, "least_unscreened_plasma_energy_over_polarisations_eV": 4.75, "polarisation_of_plasmon_and_onset": "along b", "lowest_plasmon_eV": 20.3, "interband_onset_eV": null, "reflectance_percent": {"450 nm": 36, "550 nm": 42, "633 nm": 54, "650 nm": 56}, "permittivity_at_633_nm": {"ε1": -3.9, "ε2": 11}, "dip_in_reflectance": {"wavelength_nm": 480, "reflectance_percent": 34}, "interband_ε2": {"0.5 eV": 32, "0.75 eV": 28, "1 eV": 18, "1.25 eV": 15, "1.5 eV": 15, "2 eV": 9.5, "3 eV": 11, "5 eV": 11}, "plasmonic_quality_−ε1/ε2_at_633_nm": 0.36, "colour_CIELAB": {"L*": 72, "a*": 9, "b*": 9, "C*": 12}, "sunlight_absorbed_by_an_opaque_piece_percent": 43, "daylight_through_a_10_nm_film_percent": 45, "width_of_hyperbolic_range_eV": 0.0, "absorption_of_a_small_sphere_in_water_um2_per_um3": {"400 to 700 nm": 19, "700 to 1350 nm": 6.6}, "mean_interband_ε2_from_800_to_2500_nm": 21}, "ground_state": {"method": "r²SCAN", "program": "dft", "energy_above_hull_meV_per_atom": 94, "magnetic_order": "none"}, "notes_on_the_results": {"notes": ["The free electrons' plasma energy is 5.89 eV (4.8 along a, 7.4 along b and 5.2 along c). The plasmon is given for light polarised along b, where the crystal conducts best. That polarisation's ε₁ first rises through zero at 2.61 eV, but with an ε₂ of 8.0 that is too damped to count as a plasmon. The lowest zero that is sharp, or has little loss, is the plasmon at 20.30 eV.", "Up to 8 eV, the mean ε₂ of the transitions between bands has a local peak of 12 at 3.2 eV. For light polarised along b, the ε₂ of the transitions between bands is already over 1 at 0.3 eV, the lowest energy that is looked at, so no onset is given. A clear window, in which it stays under 1 just above the plasmon, is looked for only where the plasmon lies under 5 eV.", "At 633 nm, by axis, ε is −4.3 + 11i along a, −10 + 9.7i along b and 2.6 + 12i along c. Depending on the polarisation, it reflects 54% along a, 69% along b and 41% along c, a contrast of 28 points.", "Between 0.5 and 5 eV, a small sphere of it in water absorbs with its most prominent peak at 2.28 eV, where its cross-section for each volume is 24 μm² per μm³ and ε is −3.8 + 6.9i for the polarisation that absorbs most. By 5 eV that cross-section has risen further, to 46. The sphere's plasmon needs ε₁ near −3.5 and a small ε₂.", "From 3.78 eV to 5.54 eV, ε₁ is negative for one polarisation and positive for another, and that is the widest of several such stretches. But to count as hyperbolic it has to be larger in size than ε₂ in both, and no such range is 0.05 eV wide. Within that stretch it comes nearest at 4.60 eV, where ε is 8.0 + 11i along a, 1.3 + 10i along b and −3.5 + 9.4i along c.", "The remaining notes are on the crystal's structure and ground state.", "Another structure of this formula, one from Alexandria in space group P4/mmm, lies 79 meV per atom below the crystal."]}, "run_times": {"this_property": ["r²SCAN single point with independent-particle optics (4 atoms, 1,000 k-points, 46 bands, k·p interpolation between the k-points): 34 s on 4 vCPUs (Intel Xeon)."]}}